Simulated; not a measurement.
{"formula": "Tl2CeP2S7", "space_group": "P2_1/c", "property": "relaxed structure and ground state", "method": {"name": "LDA", "program": "dft", "in_general": "The crystal is relaxed with density functional theory in a plane-wave PAW code, using LDA, the local density approximation, with spin. DFT starts from a learned potential's guess (PET-MAD or PET-OMat) where that lies near the starting structure, and from the starting structure too where the guess goes far. A few collinear magnetic orders are tried wherever a moment survives, and the relaxation keeps the starting symmetry unless such an order lowers it. All this is at 0 K, for perfectly ordered crystals, without zero-point energy, spin–orbit coupling, a Hubbard U or long-range dispersion forces.", "caveats": ["The ground state's runs didn't search the filling of the open d or f shell, so a state of lower energy, perhaps with a gap, may have been missed.", "Its PAW files were made for PBE, and in tests two programs' LDA formation energies typically differed by 0.01 eV per atom, and by 0.02 in oxides."]}, "notes": ["Ce's 4f electrons are in the valence. Functionals often place such levels poorly, and we haven't tested LDA on them."], "caution": "Some of these results are doubtful; see the notes after them.", "values": {"volume_Å3_per_atom": 23.14, "density_g_per_cm3": 5.0, "formation_energy_eV_per_atom": -0.717, "band_gap_eV": 0.0, "magnetic_order": "ferromagnetic", "net_spin_moment_μB_per_formula_unit": 1.0, "largest_atomic_spin_moment_μB": 0.88}, "structure": {"cell": {"a": 8.745, "b": 6.566, "c": 20.229, "beta": 107.05}, "sites": [["Tl", "4e", 0.1699, 0.0304, 0.3122], ["Tl", "4e", 0.2511, 0.513, 0.4941], ["Ce", "4e", 0.338, 0.0245, 0.6511], ["P", "4e", 0.0422, 0.0056, 0.4544], ["P", "4e", 0.4239, 0.5145, 0.3318], ["S", "4e", 0.044, 0.2494, 0.6004], ["S", "4e", 0.0653, 0.7525, 0.0998], ["S", "4e", 0.2035, 0.005, 0.7621], ["S", "4e", 0.2807, 0.021, 0.4959], ["S", "4e", 0.4081, 0.0683, 0.2195], ["S", "4e", 0.4356, 0.7531, 0.3972], ["S", "4e", 0.4693, 0.2383, 0.8934]], "relaxed_in": "LDA", "starting_structure": "a measured one from the Crystallography Open Database", "before_relaxation": {"space_group": "P2_1/c", "cell": {"a": 9.27, "b": 6.675, "c": 20.486, "beta": 108.41}, "sites": [["Tl", "4e", 0.1752, 0.008, 0.313], ["Tl", "4e", 0.2458, 0.5123, 0.4899], ["Ce", "4e", 0.3383, 0.0226, 0.6518], ["P", "4e", 0.0329, 0.0063, 0.4533], ["P", "4e", 0.4324, 0.5118, 0.3349], ["S", "4e", 0.0519, 0.2447, 0.6005], ["S", "4e", 0.0733, 0.7485, 0.0998], ["S", "4e", 0.2194, 0.0004, 0.7659], ["S", "4e", 0.2609, 0.0204, 0.4885], ["S", "4e", 0.4106, 0.0529, 0.2159], ["S", "4e", 0.4497, 0.7477, 0.3991], ["S", "4e", 0.4736, 0.238, 0.8943]]}}, "measured": ["Measured at 175 K: a = 9.270 Å, b = 6.675 Å, c = 20.486 Å and β = 108.41° (McGuire et al., Chemistry of Materials, 2005; COD 4000520). The relaxed volume is 7.7% smaller. In the measured cell, the relaxed fractional coordinates put every atom within 0.20 Å of its measured place."], "notes_on_the_results": {"notes": ["Relaxed Tl₂CeP₂S₇: space group P2_1/c, 48 atoms in the primitive cell, 23.14 Å³ per atom, 5.00 g/cm³", "Neighbours: Tl1 has 8 S at 3.05 to 3.56 Å and 1 P at 3.38 Å [1 more S at 3.69 Å]. Tl2 has 10 S at 3.14 to 3.63 Å. Ce has 8 S at 2.83 to 3.03 Å. P1 has 3 S (1 at 2.01 and 2 at 2.03 Å), 1 P at 2.18 Å and 1 Tl at 3.38 Å. P2 has 4 S (2 at 2.03, 1 at 2.04 and 1 at 2.06 Å). S1, S2, S4 and S6 have 1 P at 2.01 to 2.03 Å, 1 Ce at 2.85 to 3.03 Å and 3 Tl at 3.05 to 3.63 Å. S3 has 1 P at 2.03 Å, 1 Ce at 2.83 Å and 2 Tl at 3.18 and 3.26 Å. S5 has 1 P at 2.06 Å, 2 Ce at 2.96 and 2.99 Å and 1 Tl at 3.20 Å. S7 has 1 P at 2.04 Å, 1 Ce at 2.84 Å and 3 Tl (1 at 3.06, 1 at 3.18 and 1 at 3.58 Å). The shortest Ce–P distance is 3.39 Å.", "Formation energy: −0.717 eV per atom, from hcp Tl (space group P6_3/mmc), fcc Ce (space group Fm-3m), black P (space group Cmce; measured enthalpies usually start from red P or else from white P, which lies higher) and orthorhombic S₈ (space group Fddd).", "Magnetism: undecided, since the lowest states are too close to rank with confidence. One has opposed spins and no net moment, and the results here are for another, which is ferromagnetic, with a net moment of 1.00 μB per formula unit (μ₀M = 0.042 T). The moments within atomic spheres, whose radii are about 0.4 of each atom's shortest bond and so grow with it, are Ce 0.88 μB.", "This is the lowest state found from 16 collinear starts. On the structure relaxed from parallel spins, rougher runs with fewer k-points give the states these energies in meV per Ce, by the share of Ce–Ce pairs that are opposed: parallel, 0; none at 5.31 Å, none at 7.16 Å and all at 7.46 Å, +1.0; half at 5.31 Å, none at 7.16 Å and all at 7.46 Å, +7.0; half at 5.31 Å, none at 7.16 Å and none at 7.46 Å, +7.4; all at 5.31 Å, none at 7.16 Å and none at 7.46 Å, +8.7. With the full k-points, and relaxed only where that promised a gain, the best other state lies 1.0 meV per Ce higher. The list leaves out further states, from +8.6 up.", "Band gap (LDA): none, so it is a metal. Its Fermi level lies about 0.2 eV above a gap of about 1.5 eV, with 4 electrons between them for every 48 atoms. The density of states at the Fermi level, averaged over about 0.1 eV, is 1.06 per eV per atom. Its spin polarisation is 100%, in favour of the majority spin. It is a half-metal: the minority spin has a gap of 1.79 eV, with the Fermi level 1.65 eV above the gap's lower edge."]}, "run_times": {"this_calculation": ["The learned potential PET-MAD, first guess at the structure, which DFT may not use (48 atoms): 18 s on 4 vCPUs (AMD EPYC).", "LDA single point, 19 runs: from 36 s (48 atoms, 36 k-points, light settings) to 15 min (96 atoms, 16 k-points, spin-polarised, light settings) on 16 vCPUs, summing to 84 min.", "LDA relaxation, 5 runs (spin-polarised): from 2.4 min (48 atoms, 40 k-points, 2 steps) to 30 min (96 atoms, 48 k-points, 2 steps) on 16 vCPUs, summing to 66 min.", "LDA single point with band energies, 3 runs (48 atoms, 96 k-points, spin-polarised): from 3.1 min (bands at 10 k-points) to 8.1 min (bands at 101 k-points) on 16 vCPUs (AMD EPYC), summing to 16 min.", "Together these used 44 vCPU-hours."]}}